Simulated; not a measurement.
{"formula": "Al8SbAs7", "space_group": "F-43m", "property": "point defect", "of": {"defect": "Si on Al's site", "site": ["Al", "16e", 0.13, 0.13, 0.13]}, "method": {"name": "r²SCAN supercell at one k-point, searched from several starting structures in PBEsol, corrected for its size, and set against HSE06's band edges, with the energies of the states that are stable or nearly so from a larger supercell of 128 atoms", "program": "VASP 6.6.1, with our DFT code for the band edges and the permittivity, and pydefect 0.10.1 for the correction", "known_error": "Twenty donors' levels were 0.15 eV from measured ones on average, but the seven deeper than 0.1 eV were 0.4 off and the worst 1.4; formation energies were 0.5 eV off for Schottky and Frenkel pairs, nearly all in halides, and a like calculation of neutral oxygen vacancies was 0.8 eV off; those tests had no larger supercell."}, "notes": ["A DX centre isn't ruled out, since the search has missed that deep state of charge −1 in other such donors. Only the nearest neighbours are listed, so longer bonds may be left out. An element's sites are numbered in the order in which the structure lists them.", "The remaining notes are on the crystal's structure and ground state.", "The gap in r²SCAN is typically 20 to 30% too narrow, by our tests.", "With spin–orbit coupling a gap in r²SCAN is usually too narrow, so it needn't be nearer the real one than the gap without."], "values": {"host_band_gap_eV": 1.65, "stable_charges": [1, 0], "transition_levels": [{"charges": "+1/0", "above_valence_band_eV": 1.62, "below_conduction_band_eV": 0.03, "kind": "shallow donor"}], "formation_energy_with_fermi_level_at_valence_band_top_eV": {"+1": -0.27, "0": 1.35, "-1": 3.51}, "formation_energy_with_fermi_level_in_mid_gap_eV": 0.56, "growth_for_these_energies": {"favours_the_defect": "most", "chemical_potentials_from_elements_at_0_K_eV": {"Si": 0.0, "Al": -0.54}, "in_equilibrium_with": ["the phases into which the crystal would decompose, in its place", "elemental Sb", "elemental Si", "solid AlAs from the Materials Project"]}}, "structure": {"cell": {"a": 11.485}, "sites": [["Al", "16e", 0.13, 0.13, 0.13], ["Al", "16e", 0.6246, 0.6246, 0.6246], ["Sb", "4a", 0, 0, 0], ["As", "4b", 0.5, 0.5, 0.5], ["As", "24g", 0.5004, 0.25, 0.25]], "relaxed_in": "r²SCAN", "starting_structure": "an ordered model of a disordered alloy, made by putting other elements into a structure from the Materials Project or the Crystallography Open Database and relaxing it with the learned potential PET-OMat"}, "ground_state": {"method": "r²SCAN", "program": "our DFT code", "energy_above_hull_meV_per_atom": 20, "magnetic_order": "none"}, "notes_on_the_results": {"notes": ["Charges from +1 to −1 were calculated, in a supercell of 64 atoms whose images lie 11.5 Å apart. There, at one mean-value k-point, away from Γ, VASP relaxed 20 defect structures with PBEsol, and then, with r²SCAN, the best at each charge that the defect held. A relaxation stops, often at its first step in the second functional, once it is predicted to gain under 4 meV more in the first or 8 meV in the second, and that gain is counted. One that runs out of steps may have up to 50 meV left. The size correction (after Kumagai and Oba) uses a static permittivity of 10.5. Each of two sites of Al had its own search through the charges. The numbers here are for the site Al1, on which the defect costs least in r²SCAN, to within 0.05 eV, at a charge of +1.", "Aligned by the mean electrostatic potential, HSE06's valence-band top lies 0.23 eV below r²SCAN's, and its conduction-band bottom 0.05 eV above r²SCAN's, whose gap is 1.37 eV with the supercell's settings. These values leave out spin–orbit coupling, which narrows the ground state's gap by 0.12 eV. Unless it is said below, a deep level stays put while those edges move, so its depth changes by that edge's shift.", "With r²SCAN, VASP also relaxed the states that are stable or nearly so in a larger supercell, of 128 atoms whose images lie 16.2 Å apart, and corrected them likewise. That changed their energies by +0.01 eV at +1. The results include those changes, while the structures and any other state's energy are the first cell's. Counting from the valence-band top, the first cell alone gave (+1/0) shallow, about 0.035 eV from the conduction-band bottom by a hydrogen-like model.", "The level (+1/0) is shallow: no deeper state of its electron was found by a search that began in PBEsol, and a hydrogen-like model with a calculated band mass of 0.28 free-electron masses binds it by roughly 0.035 eV. No negative state was found to be stable in the gap (though the crossing (+1/−1) lies only 0.23 eV inside the conduction band).", "At a charge of +1, it has 3 As at 2.40 Å and 1 Sb at 2.54 Å, where Al had 3 As at 2.46 Å and 1 Sb at 2.59 Å.", "At a charge of −1 it or the atoms near it can rearrange, but the best such structure that was found misses being stable by 0.50 eV where it comes nearest: it has 3 As at 2.42 Å and 1 Al at 2.92 Å, where Al had 3 As at 2.46 Å and 1 Sb at 2.59 Å, and lies 1.2 Å off the site.", "These energies put the crystal 20 meV per atom above its competing phases of other formulas, which is within the functional's error, so it is taken as level with them, which narrows the chemical potentials' range or fixes them.", "The levels on the other site are only for information, and are from r²SCAN's energies in the first supercell, counted from HSE06's valence-band top. On Al2 it costs 0.40 eV more in mid-gap, and has (+1/0) shallow, about 0.035 eV from the conduction-band bottom by a hydrogen-like model.", "With the Fermi level less than 0.27 eV above the valence-band top its energy is below zero, so it would form until it had pushed the Fermi level back."]}, "run_times": {"this_property": ["Our DFT code, r²SCAN single point (16 atoms, 3×3×3 k-mesh): 7 s on 4 vCPUs (AMD EPYC).", "Our DFT code, HSE06 single point (16 atoms, 4×4×4 k-mesh): 30 s on 16 vCPUs (AMD EPYC).", "Our DFT code, r²SCAN single point with band energies (16 atoms, 4×4×4 k-mesh, bands at 4 k-points): 11 s on 4 vCPUs (AMD EPYC).", "Our DFT code, r²SCAN DFPT Γ-point phonons, permittivity and Born charges with their ground state (16 atoms, 4×4×4 k-mesh, 4×4×4 k-mesh for the density and further k-points of its own for the field's response): 36 s on 16 vCPUs (AMD EPYC).", "pydefect, finite-size charge corrections, 19 runs: 2 to 3 s each on 4 vCPUs (Intel Xeon), summing to 41 s.", "Its runs, timed or not, include those on the perfect crystal, and any on an element, but not those behind its hull of competing phases."]}}